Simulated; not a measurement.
{"formula": "BaSnP", "space_group": "P4/nmm", "property": "plasma frequency and Fermi velocity", "method": {"name": "r²SCAN+rVV10", "program": "The DFT code and BoltzTraP2 26.3.1", "known_error": "In our tests on 28 metals, its plasma frequencies missed the measured ones by 13% in the median and were mostly too high, most of all in the magnets Fe and FeSn, at 1.7 and 2.6 times the measured."}, "notes": ["BoltzTraP2 interpolated the bands from 256 irreducible k-points. The sums over the Fermi surface are at 300 K, without spin–orbit coupling. The plasma frequency is Drude's, unscreened. All electrons are taken to have one mean free path λ, which isn't calculated. Correlations that make electrons heavier are left out."], "structure": {"origin_choice": 2, "cell": {"a": 4.591, "c": 9.147}, "sites": [["Ba", "2c", 0.25, 0.25, 0.1751], ["Sn", "2c", 0.25, 0.25, 0.5563], ["P", "2c", 0.25, 0.25, 0.8236]], "relaxed_in": "r²SCAN+rVV10", "starting_structure": "a calculated one, made by putting other elements into a structure from the Materials Project or the Crystallography Open Database and relaxing it with the learned potential PET-OMat"}, "values": {"plasma_frequency_eV": 3.77, "rms_fermi_velocity_1e5_m_per_s": 7.12, "resistivity_times_mean_free_path_1e-16_ohm_m2": 28.3, "lowest_plasma_frequency_eV": 1.88, "highest_plasma_frequency_eV": 4.42, "resistivity_times_mean_free_path_along_best_axis_1e-16_ohm_m2": 21.7, "resistivity_times_mean_free_path_along_worst_axis_1e-16_ohm_m2": 72.5}, "ground_state": {"method": "r²SCAN+rVV10", "program": "dft", "energy_above_hull_meV_per_atom": 26, "magnetic_order": "none"}, "notes_on_the_results": {"notes": ["The plasma frequency is 4.42 eV in the ab plane and 1.88 along c, with a root mean square of 3.77. On their own k-mesh, these sums have 0.35 states per eV and atom at the Fermi level.", "The resistivity times λ is 21.7 × 10⁻¹⁶ Ω m² in the ab plane and 72.5 along c, with a harmonic mean of 28.3."]}, "run_times": {"this_property": ["r²SCAN+rVV10 single point with band energies, 2 runs (6 atoms, 216 k-points): 9 s (bands at 50 k-points) and 16 s (bands at 108 k-points) on 4 vCPUs (AMD EPYC).", "r²SCAN+rVV10 single point with band energies, 3 runs (6 atoms, 216 k-points): from 8 s (bands at 256 k-points) to 11 s (bands at 320 k-points) on 16 vCPUs (AMD EPYC), summing to 30 s.", "BoltzTraP2, band interpolation and Boltzmann transport, 3 runs (6 atoms, 2 bands): from 3 s (108 irreducible k-points) to 4 s (256 irreducible k-points) on 4 vCPUs (AMD EPYC), summing to 11 s.", "Together these used 10 vCPU-minutes."]}}